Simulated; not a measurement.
{"formula": "Ba4Pd3", "space_group": "R-3m", "property": "plasma frequency and Fermi velocity", "method": {"name": "r²SCAN", "program": "The DFT code and BoltzTraP2 26.3.1", "known_error": "In our tests on 28 metals, its plasma frequencies missed the measured ones by 13% in the median and were mostly too high, most of all in the magnets Fe and FeSn, at 1.7 and 2.6 times the measured."}, "notes": ["BoltzTraP2 interpolated the bands from 290 irreducible k-points. The sums over the Fermi surface are at 300 K, without spin–orbit coupling. The plasma frequency is Drude's, unscreened. All electrons are taken to have one mean free path λ, which isn't calculated. Correlations that make electrons heavier are left out.", "The remaining notes are on the crystal's structure and ground state.", "Another structure of this formula, one from OQMD in space group I-43d, lies 22 meV per atom below the crystal."], "structure": {"cell": {"a": 5.454, "c": 27.083}, "sites": [["Ba", "6c", 0, 0, 0.1228], ["Ba", "6c", 0, 0, 0.3727], ["Pd", "3a", 0, 0, 0], ["Pd", "6c", 0, 0, 0.2477]], "relaxed_in": "r²SCAN", "starting_structure": "a calculated one from the Alexandria database"}, "values": {"plasma_frequency_eV": 2.5, "rms_fermi_velocity_1e5_m_per_s": 4.48, "resistivity_times_mean_free_path_1e-16_ohm_m2": 36.0, "lowest_plasma_frequency_eV": 2.3, "highest_plasma_frequency_eV": 2.6, "resistivity_times_mean_free_path_along_best_axis_1e-16_ohm_m2": 34.1, "resistivity_times_mean_free_path_along_worst_axis_1e-16_ohm_m2": 40.7}, "ground_state": {"method": "r²SCAN", "program": "dft", "energy_above_hull_meV_per_atom": 41, "magnetic_order": "none"}, "notes_on_the_results": {"notes": ["The plasma frequency is 2.60 eV in the ab plane and 2.30 along c, with a root mean square of 2.50. On their own k-mesh, these sums have 0.40 states per eV and atom at the Fermi level.", "The resistivity times λ is 34.1 × 10⁻¹⁶ Ω m² in the ab plane and 40.7 along c, with a harmonic mean of 36.0."]}, "run_times": {"this_property": ["r²SCAN single point with band energies, 2 runs (7 atoms, 196 k-points): 15 s (bands at 48 k-points) and 20 s (bands at 98 k-points) on 4 vCPUs (Intel Xeon).", "r²SCAN single point with band energies, 3 runs (7 atoms, 196 k-points): from 8 s (bands at 320 k-points) to 19 s (bands at 290 k-points) on 16 vCPUs, summing to 35 s.", "BoltzTraP2, band interpolation and Boltzmann transport, 3 runs (7 atoms, 3 bands): from 3 s (290 irreducible k-points) to 4 s (98 irreducible k-points) on 4 vCPUs (Intel Xeon), summing to 11 s.", "Together these used 12 vCPU-minutes."]}}